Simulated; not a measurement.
{"material": "Ta₅B₆ on β-Ga₂O₃(001)", "family": "contacts to zinc oxide and gallium oxide", "design": {"semiconductor": "beta-Ga2O3", "face": "(001)", "contact": "Ta5B6"}, "name": "Ta₅B₆ on β-Ga₂O₃(001)", "semiconductor": "beta-Ga2O3", "semiconductor_face": "(001)", "contact": "Ta5B6", "contact_structure": "relaxed from COD 1511648", "contact_space_group": "Cmmm", "spin": "none, so any magnetic order is left out", "terminating_element": null, "segregated_element": null, "method": "Periodic cells of alternating semiconductor and contact, each with two interfaces and its own orientation of the contact, which takes the strain. The learned potential PET-MAD chose each cell's endings and arrangement. The DFT code then relaxed all but the semiconductor's middle in r²SCAN (PAW, 480 eV). A barrier joins r²SCAN's Fermi level to the bulk's HSE06 band edges through the electrostatic potential in that middle. It and the interface energy are means of the cell's two interfaces. The interface energy is against the bulk semiconductor and the strained contact, whose strain energy is the learned potential's, at the chemical potentials given, which are in the middle of any range that is left free, and against the pure element for any added atoms. That with no reservoir has each cell at the potentials that favour it least, of those that the two crystals allow. A relaxation has settled once its forces are under 0.12 eV/Å and the next step promises under 0.03 eV, or once they are under 0.35 eV/Å and two steps have gained under 0.03 eV.", "check_against_measurements": {"summary": "This method failed its comparison with measurements on such contacts. Against published electron barriers of 28 contacts on ZnO and β-Ga₂O₃, it was 0.57 eV off (root mean square), and 0.28 eV too low on average. The difference between two contacts was 0.75 eV off, which is worse than the 0.25 eV of predicting none, as it makes barriers vary with the metal far more than measured ones do. Compounds and interface energies are unchecked. That comparison came before the search was made to favour stoichiometric faces, and a rerun of most of its cases was still worse than predicting none. The calculated gaps of ZnO and β-Ga₂O₃ are only 2.50 and 4.19 eV, against a measured 3.35 (as quoted in Allen's thesis, University of Canterbury, 2008) and 4.88 (as quoted by Mock et al., Physical Review B 96, 245205, 2017), so hole barriers are probably too low. So these values are this method's, and aren't known to be a real contact's.", "properties": {}}, "notes": ["every interface is clean and at 0 K; the search lets the outer 3 to 4 Å of each crystal mix, which for a reactive metal can take up most or all of the contact, as that may be only 11 Å thick", "the search is short and can miss the lowest arrangement, and the barriers have no image lowering or band bending", "the k-mesh is shifted to leave out the zone's centre, so states at a band's very edge aren't sampled; a negative barrier means that the Fermi level lies in the band, and its size is rough", "in choosing the cells, any more or less O than a stoichiometric face has was priced at whichever end of the semiconductor's range of chemical potentials favours it least"], "caution": "Some of these results are doubtful; see the notes after them.", "electron_barrier_eV": -0.05, "hole_barrier_eV": 4.23, "hse06_band_gap_eV": 4.19, "interface_energy_J_per_m2": 1.55, "interface_energy_with_no_reservoir_J_per_m2": 2.32, "values_are": "means over the cells", "cells_without_a_result": 0, "barrier_standard_error_eV": 0.16, "barrier_standard_error_is": "from the 0.27 eV by which such a contact's cells usually scatter", "chemical_potentials_against_the_elements_eV": {"Ga": -2.61, "O": -1.74, "Ta": -0.93, "B": -0.78}, "cells": [{"contact_face": "(010)", "contact_strains_percent": [6.7, -3.5], "area_angstrom2": 74.5, "formula": "B42Ga64O96Ta42", "electron_barrier_eV": 0.01, "hole_barrier_eV": 4.17, "interface_energy_J_per_m2": 2.0, "k_mesh": [4, 4, 1], "largest_force_eV_per_angstrom": 0.097, "relaxation_settled": true, "thickest_mixed_layer_angstrom": 0.0, "contact_atoms": 84, "contact_atoms_over_3.6_angstrom_from_the_semiconductors": 54, "structure_from_the_learned_potential": {"lattice_angstrom": [[4.557, 6.128, 0.0], [-7.596, 6.128, 0.0], [1.843, -0.072, 36.247]], "species": ["Ta", "Ta", "Ta", "Ta", "Ta", "Ta", "Ta", "B", "B", "B", "B", "B", "B", "B", "B", "B", "B", "B", "B", "B", "B", "Ta", "Ta", "Ta", "Ta", "Ta", "Ta", "Ta", "O", "O", "O", "O", "Ga", "O", "Ga", "Ga", "Ga", "O", "O", "O", "Ga", "Ga", "Ga", "Ga", "O", "O", "O", "O", "O", "O", "O", "O", "Ga", "Ga", "Ga", "Ga", "O", "O", "O", "O", "Ga", "Ga", "Ga", "Ga", "O", "O", "O", "O", "O", "O", "O", "O", "Ga", "Ga", "Ga", "Ga", "O", "O", "O", "O", "Ga", "Ga", "Ga", "Ga", "O", "O", "O", "O", "O", "O", "O", "O", "Ga", "Ga", "Ga", "Ga", "O", "O", "O", "O", "Ga", "Ga", "Ga", "Ga", "O", "O", "O", "O", "O", "O", "O", "O", "Ga", "Ga", "Ga", "Ga", "O", "O", "O", "O", "Ga", "Ga", "Ga", "Ga", "O", "O", "O", "O", "O", "O", "O", "O", "Ga", "Ga", "Ga", "Ga", "O", "O", "O", "O", "Ga", "Ga", "Ga", "Ga", "O", "O", "O", "O", "O", "O", "O", "O", "Ga", "Ga", "Ga", "Ga", "O", "O", "O", "O", "Ga", "Ga", "Ga", "Ga", "O", "O", "O", "O", "O", "O", "O", "O", "Ga", "Ga", "Ga", "Ga", "O", "O", "O", "Ga", "Ga", "Ga", "O", "Ga", "O", "O", "O", "O", "Ta", "Ta", "Ta", "Ta", "Ta", "Ta", "Ta", "B", "B", "B", "B", "B", "B", "B", "B", "B", "B", "B", "B", "B", "B", "Ta", "Ta", "Ta", "Ta", "Ta", "Ta", "Ta", "Ta", "Ta", "Ta", "Ta", "Ta", "Ta", "Ta", "B", "B", "B", "B", "B", "B", "B", "B", "B", "B", "B", "B", "B", "B", "Ta", "Ta", "Ta", "Ta", "Ta", "Ta", "Ta"], "cartesian_positions_angstrom": [[-5.107, 4.997, -15.125], [0.975, 1.512, -15.058], [1.016, 8.477, -15.053], [-3.592, 9.383, -15.048], [-2.069, 6.733, -15.037], [-0.558, 4.119, -15.01], [2.508, 5.889, -14.996], [-1.327, 8.946, -14.357], [-4.352, 7.184, -14.329], [-2.799, 4.555, -14.304], [-2.815, 11.565, -14.301], [0.222, 6.312, -14.274], [1.753, 3.681, -14.268], [-1.292, 1.934, -14.224], [-3.635, 5.846, -13.428], [-0.55, 7.662, -13.394], [-2.058, 10.258, -13.362], [0.98, 4.994, -13.356], [-0.482, 0.631, -13.349], [-5.078, 8.468, -13.313], [-2.086, 3.223, -13.289], [-4.361, 3.706, -12.745], [-2.792, 8.015, -12.555], [-5.861, 6.276, -12.533], [0.275, 2.829, -12.509], [3.197, 4.554, -12.43], [-1.222, 5.5, -12.404], [1.607, 7.122, -12.309], [-2.476, 6.608, -11.055], [0.17, 6.338, -10.87], [2.922, 6.089, -10.858], [-6.011, 6.254, -10.625], [-1.494, 3.566, -10.423], [0.016, 2.295, -10.285], [1.708, 3.433, -10.274], [0.034, 9.585, -10.228], [-3.057, 9.5, -10.21], [1.703, 8.355, -10.198], [-4.53, 8.397, -9.677], [-1.473, 8.611, -9.648], [-0.059, 0.453, -9.565], [-1.44, 6.718, -9.449], [1.539, 6.531, -9.434], [-4.639, 6.618, -9.244], [-1.488, 4.736, -8.901], [-3.06, 10.844, -8.86], [1.516, 4.648, -8.827], [-4.493, 4.744, -8.806], [3.051, 6.754, -8.186], [0.042, 6.763, -8.14], [-2.992, 6.751, -8.127], [-6.156, 6.742, -8.06], [-0.001, 4.811, -7.451], [-3.014, 4.834, -7.43], [3.041, 4.814, -7.419], [-1.541, 10.965, -7.384], [-3.033, 2.911, -7.242], [-0.006, 2.904, -7.234], [-4.553, 9.052, -7.077], [-1.518, 9.081, -7.043], [-1.52, 1.948, -6.825], [-3.029, 8.079, -6.775], [0.01, 8.099, -6.788], [-6.09, 8.102, -6.77], [-3.062, 11.344, -6.268], [-4.545, 5.208, -6.275], [1.513, 5.194, -6.289], [-1.504, 5.177, -6.292], [0.01, 7.602, -5.043], [-1.522, 1.498, -5.064], [-3.036, 7.58, -5.03], [-6.086, 7.607, -5.03], [-3.038, 10.878, -4.484], [-4.557, 4.751, -4.484], [1.519, 4.751, -4.484], [-1.519, 4.751, -4.484], [0.0, 3.757, -4.196], [-4.557, 9.885, -4.196], [-3.038, 3.757, -4.196], [-1.519, 9.885, -4.196], [0.0, 1.848, -3.866], [-4.557, 7.976, -3.866], [1.519, 7.976, -3.866], [-1.519, 7.976, -3.866], [-3.038, 12.213, -3.178], [-4.557, 6.085, -3.178], [1.519, 6.085, -3.178], [-1.519, 6.085, -3.178], [0.0, 8.141, -2.462], [-1.519, 2.013, -2.462], [-3.038, 8.141, -2.462], [-6.076, 8.141, -2.462], [0.0, 6.251, -1.775], [3.038, 6.251, -1.775], [-3.038, 6.251, -1.775], [-6.076, 6.251, -1.775], [0.0, 4.341, -1.445], [3.038, 4.341, -1.445], [-3.038, 4.341, -1.445], [-1.519, 10.469, -1.445], [0.0, 9.476, -1.156], [-1.519, 3.348, -1.156], [-3.038, 9.476, -1.156], [1.519, 3.348, -1.156], [0.0, 0.476, -0.616], [-4.557, 6.604, -0.616], [1.519, 6.604, -0.616], [-1.519, 6.604, -0.616], [0.0, 9.008, 0.616], [-1.519, 2.88, 0.616], [-3.038, 9.008, 0.616], [1.519, 2.88, 0.616], [0.0, 0.008, 1.156], [-4.557, 6.136, 1.156], [1.519, 6.136, 1.156], [-1.519, 6.136, 1.156], [0.0, 5.143, 1.445], [3.038, 5.143, 1.445], [-3.038, 5.143, 1.445], [-6.076, 5.143, 1.445], [0.0, 3.233, 1.775], [-4.557, 9.361, 1.775], [-3.038, 3.233, 1.775], [-1.519, 9.361, 1.775], [0.0, 1.343, 2.462], [-4.557, 7.471, 2.462], [1.519, 7.471, 2.462], [-1.519, 7.471, 2.462], [0.0, 9.527, 3.178], [-1.519, 3.399, 3.178], [-3.038, 9.527, 3.178], [1.519, 3.399, 3.178], [0.0, 7.636, 3.866], [-1.519, 1.509, 3.866], [-3.038, 7.636, 3.866], [-6.076, 7.636, 3.866], [0.0, 5.727, 4.196], [3.038, 5.727, 4.196], [-3.038, 5.727, 4.196], [-6.076, 5.727, 4.196], [-4.557, 4.734, 4.484], [-1.519, 4.734, 4.484], [-3.038, 10.861, 4.484], [1.519, 4.734, 4.484], [-0.01, 1.883, 5.044], [-4.56, 8.033, 5.03], [1.521, 7.986, 5.064], [-1.509, 8.007, 5.03], [-4.534, 4.268, 6.269], [-1.514, 4.291, 6.289], [-3.052, 10.405, 6.276], [1.504, 4.308, 6.291], [-1.505, 7.512, 6.77], [-0.009, 1.385, 6.789], [-4.566, 7.532, 6.775], [1.521, 7.536, 6.825], [-6.077, 6.53, 7.041], [-3.042, 6.56, 7.076], [0.006, 6.581, 7.234], [3.034, 6.573, 7.239], [-1.499, 10.774, 7.385], [-3.042, 4.67, 7.42], [3.013, 4.65, 7.431], [0.001, 4.674, 7.449], [-1.442, 8.871, 8.061], [-4.603, 8.86, 8.124], [-0.041, 2.723, 8.139], [-3.052, 2.73, 8.185], [-3.106, 10.868, 8.809], [-1.514, 4.838, 8.826], [-4.538, 4.768, 8.861], [1.486, 4.748, 8.899], [-2.961, 8.993, 9.247], [-1.539, 2.956, 9.434], [1.442, 2.766, 9.447], [0.057, 9.029, 9.564], [-6.127, 7.0, 9.637], [-3.065, 7.211, 9.673], [2.864, 7.254, 10.191], [-4.543, 6.116, 10.206], [-3.074, 12.159, 10.224], [-1.702, 6.054, 10.271], [-0.012, 7.182, 10.287], [1.506, 5.915, 10.422], [-1.582, 9.354, 10.621], [-2.918, 3.39, 10.859], [-0.167, 3.154, 10.872], [-5.114, 8.998, 11.047], [-1.594, 2.366, 12.309], [1.238, 3.989, 12.404], [-3.194, 4.926, 12.426], [-0.274, 6.651, 12.509], [-1.735, 9.337, 12.534], [-4.797, 7.599, 12.557], [-3.236, 11.906, 12.738], [2.084, 6.263, 13.29], [-2.516, 7.146, 13.313], [0.484, 8.853, 13.35], [-0.976, 4.491, 13.354], [-5.537, 5.356, 13.36], [0.554, 1.822, 13.393], [-3.964, 9.766, 13.429], [1.293, 7.552, 14.224], [-1.755, 5.803, 14.269], [-0.219, 3.172, 14.272], [-4.78, 4.048, 14.3], [2.799, 4.93, 14.307], [-3.244, 8.43, 14.331], [-6.27, 6.668, 14.356], [-2.506, 3.596, 14.996], [0.558, 5.366, 15.012], [-5.527, 8.88, 15.04], [-4.002, 6.23, 15.048], [-1.016, 1.008, 15.051], [-0.974, 7.974, 15.056], [-2.486, 10.618, 15.123], [2.82, 4.935, 16.89], [-0.214, 3.18, 16.873], [1.293, 7.546, 16.876], [-1.734, 5.791, 16.862], [-4.764, 4.046, 16.884], [-3.263, 8.423, 16.893], [-6.292, 6.686, 16.884], [-2.5, 10.618, 17.635], [-5.532, 8.869, 17.622], [-0.976, 0.987, 17.625], [0.542, 5.361, 17.613], [-2.494, 3.607, 17.6], [-0.978, 7.986, 17.614], [-4.015, 6.238, 17.609], [-3.258, 11.933, 18.645], [1.302, 4.052, 18.632], [-1.737, 2.298, 18.621], [-0.219, 6.672, 18.623], [-3.252, 4.922, 18.61], [-1.736, 9.303, 18.636], [-4.774, 7.555, 18.631], [-4.017, 9.75, 19.384], [0.552, 1.868, 19.369], [2.058, 6.234, 19.373], [-0.975, 4.48, 19.355], [0.54, 8.856, 19.362], [-2.488, 7.119, 19.352], [-5.545, 5.368, 19.36]]}, "structure_relaxed_in_r2scan": {"lattice_angstrom": [[4.557, 6.128, 0.0], [-7.596, 6.128, 0.0], [1.862, -0.027, 36.256]], "species": ["Ta", "Ta", "Ta", "Ta", "Ta", "Ta", "Ta", "B", "B", "B", "B", "B", "B", "B", "B", "B", "B", "B", "B", "B", "B", "Ta", "Ta", "Ta", "Ta", "Ta", "Ta", "Ta", "O", "O", "O", "O", "Ga", "O", "Ga", "Ga", "Ga", "O", "O", "O", "Ga", "Ga", "Ga", "Ga", "O", "O", "O", "O", "O", "O", "O", "O", "Ga", "Ga", "Ga", "Ga", "O", "O", "O", "O", "Ga", "Ga", "Ga", "Ga", "O", "O", "O", "O", "O", "O", "O", "O", "Ga", "Ga", "Ga", "Ga", "O", "O", "O", "O", "Ga", "Ga", "Ga", "Ga", "O", "O", "O", "O", "O", "O", "O", "O", "Ga", "Ga", "Ga", "Ga", "O", "O", "O", "O", "Ga", "Ga", "Ga", "Ga", "O", "O", "O", "O", "O", "O", "O", "O", "Ga", "Ga", "Ga", "Ga", "O", "O", "O", "O", "Ga", "Ga", "Ga", "Ga", "O", "O", "O", "O", "O", "O", "O", "O", "Ga", "Ga", "Ga", "Ga", "O", "O", "O", "O", "Ga", "Ga", "Ga", "Ga", "O", "O", "O", "O", "O", "O", "O", "O", "Ga", "Ga", "Ga", "Ga", "O", "O", "O", "O", "Ga", "Ga", "Ga", "Ga", "O", "O", "O", "O", "O", "O", "O", "O", "Ga", "Ga", "Ga", "Ga", "O", "O", "O", "Ga", "Ga", "Ga", "O", "Ga", "O", "O", "O", "O", "Ta", "Ta", "Ta", "Ta", "Ta", "Ta", "Ta", "B", "B", "B", "B", "B", "B", "B", "B", "B", "B", "B", "B", "B", "B", "Ta", "Ta", "Ta", "Ta", "Ta", "Ta", "Ta", "Ta", "Ta", "Ta", "Ta", "Ta", "Ta", "Ta", "B", "B", "B", "B", "B", "B", "B", "B", "B", "B", "B", "B", "B", "B", "Ta", "Ta", "Ta", "Ta", "Ta", "Ta", "Ta"], "cartesian_positions_angstrom": [[-5.121, 4.973, -15.126], [0.951, 1.471, -15.052], [0.99, 8.442, -15.056], [-3.607, 9.359, -15.046], [-2.071, 6.718, -15.053], [-0.561, 4.101, -15.048], [2.497, 5.871, -14.989], [-1.341, 8.917, -14.379], [-4.367, 7.153, -14.345], [-2.809, 4.533, -14.367], [-2.824, 11.553, -14.31], [0.2, 6.287, -14.261], [1.728, 3.652, -14.251], [-1.297, 1.918, -14.277], [-3.626, 5.83, -13.428], [-0.581, 7.63, -13.38], [-2.091, 10.226, -13.378], [0.941, 4.96, -13.336], [-0.52, 0.612, -13.326], [-5.09, 8.444, -13.305], [-2.076, 3.209, -13.338], [-4.365, 3.689, -12.8], [-2.8, 7.967, -12.552], [-5.864, 6.208, -12.51], [0.237, 2.819, -12.516], [3.161, 4.567, -12.419], [-1.299, 5.444, -12.432], [1.573, 7.125, -12.289], [-2.516, 6.598, -11.021], [0.158, 6.343, -10.847], [2.904, 6.108, -10.813], [-6.042, 6.267, -10.595], [-1.51, 3.576, -10.4], [0.024, 2.311, -10.254], [1.704, 3.431, -10.287], [0.065, 9.591, -10.255], [-3.054, 9.523, -10.208], [1.688, 8.356, -10.123], [-4.526, 8.413, -9.651], [-1.457, 8.632, -9.675], [-0.078, 0.468, -9.566], [-1.414, 6.737, -9.479], [1.537, 6.531, -9.426], [-4.63, 6.628, -9.266], [-1.484, 4.757, -8.855], [-3.051, 10.857, -8.825], [1.519, 4.651, -8.792], [-4.495, 4.755, -8.792], [3.052, 6.761, -8.148], [0.043, 6.782, -8.119], [-2.985, 6.772, -8.114], [-6.134, 6.757, -8.042], [0.0, 4.832, -7.449], [-3.003, 4.866, -7.442], [3.044, 4.833, -7.421], [-1.533, 10.986, -7.401], [-3.025, 2.941, -7.18], [-0.005, 2.925, -7.174], [-4.549, 9.078, -7.021], [-1.514, 9.101, -7.025], [-1.518, 1.959, -6.818], [-3.025, 8.094, -6.785], [0.012, 8.12, -6.794], [-6.081, 8.11, -6.771], [-3.053, 11.35, -6.252], [-4.539, 5.214, -6.259], [1.514, 5.21, -6.266], [-1.5, 5.196, -6.267], [0.009, 7.626, -5.032], [-1.52, 1.51, -5.042], [-3.034, 7.604, -5.019], [-6.084, 7.623, -5.014], [-3.038, 10.878, -4.484], [-4.557, 4.751, -4.484], [1.519, 4.751, -4.484], [-1.519, 4.751, -4.484], [0.0, 3.757, -4.196], [-4.557, 9.885, -4.196], [-3.038, 3.757, -4.196], [-1.519, 9.885, -4.196], [0.0, 1.848, -3.866], [-4.557, 7.976, -3.866], [1.519, 7.976, -3.866], [-1.519, 7.976, -3.866], [-3.038, 12.213, -3.178], [-4.557, 6.085, -3.178], [1.519, 6.085, -3.178], [-1.519, 6.085, -3.178], [0.0, 8.141, -2.462], [-1.519, 2.013, -2.462], [-3.038, 8.141, -2.462], [-6.076, 8.141, -2.462], [0.0, 6.251, -1.775], [3.038, 6.251, -1.775], [-3.038, 6.251, -1.775], [-6.076, 6.251, -1.775], [0.0, 4.341, -1.445], [3.038, 4.341, -1.445], [-3.038, 4.341, -1.445], [-1.519, 10.469, -1.445], [0.0, 9.476, -1.156], [-1.519, 3.348, -1.156], [-3.038, 9.476, -1.156], [1.519, 3.348, -1.156], [0.0, 0.476, -0.616], [-4.557, 6.604, -0.616], [1.519, 6.604, -0.616], [-1.519, 6.604, -0.616], [0.0, 9.008, 0.616], [-1.519, 2.88, 0.616], [-3.038, 9.008, 0.616], [1.519, 2.88, 0.616], [0.0, 0.008, 1.156], [-4.557, 6.136, 1.156], [1.519, 6.136, 1.156], [-1.519, 6.136, 1.156], [0.0, 5.143, 1.445], [3.038, 5.143, 1.445], [-3.038, 5.143, 1.445], [-6.076, 5.143, 1.445], [0.0, 3.233, 1.775], [-4.557, 9.361, 1.775], [-3.038, 3.233, 1.775], [-1.519, 9.361, 1.775], [0.0, 1.343, 2.462], [-4.557, 7.471, 2.462], [1.519, 7.471, 2.462], [-1.519, 7.471, 2.462], [0.0, 9.527, 3.178], [-1.519, 3.399, 3.178], [-3.038, 9.527, 3.178], [1.519, 3.399, 3.178], [0.0, 7.636, 3.866], [-1.519, 1.509, 3.866], [-3.038, 7.636, 3.866], [-6.076, 7.636, 3.866], [0.0, 5.727, 4.196], [3.038, 5.727, 4.196], [-3.038, 5.727, 4.196], [-6.076, 5.727, 4.196], [-4.557, 4.734, 4.484], [-1.519, 4.734, 4.484], [-3.038, 10.861, 4.484], [1.519, 4.734, 4.484], [-0.009, 1.857, 5.032], [-4.562, 8.007, 5.019], [1.52, 7.973, 5.042], [-1.512, 7.989, 5.014], [-4.544, 4.26, 6.251], [-1.515, 4.272, 6.265], [-3.057, 10.396, 6.258], [1.499, 4.287, 6.266], [-1.514, 7.499, 6.77], [-0.012, 1.361, 6.793], [-4.571, 7.515, 6.784], [1.518, 7.523, 6.818], [-6.082, 6.508, 7.022], [-3.047, 6.531, 7.02], [0.004, 6.557, 7.173], [3.025, 6.541, 7.18], [-1.506, 10.751, 7.401], [-3.045, 4.648, 7.421], [3.002, 4.616, 7.442], [-0.002, 4.649, 7.449], [-1.462, 8.852, 8.041], [-4.611, 8.837, 8.113], [-0.044, 2.7, 8.118], [-3.053, 2.72, 8.148], [-3.102, 10.853, 8.792], [-1.52, 4.829, 8.792], [-4.546, 4.751, 8.825], [1.483, 4.724, 8.854], [-2.966, 8.98, 9.266], [-1.538, 2.949, 9.425], [1.413, 2.744, 9.477], [0.077, 9.012, 9.566], [-6.141, 6.977, 9.673], [-3.072, 7.194, 9.65], [2.868, 7.252, 10.124], [-4.544, 6.086, 10.207], [-3.104, 12.146, 10.255], [-1.706, 6.049, 10.287], [-0.025, 7.168, 10.252], [1.508, 5.902, 10.401], [-1.554, 9.34, 10.594], [-2.905, 3.372, 10.812], [-0.16, 3.136, 10.846], [-5.081, 9.007, 11.019], [-1.575, 2.352, 12.288], [1.296, 4.035, 12.43], [-3.163, 4.911, 12.419], [-0.239, 6.658, 12.517], [-1.735, 9.397, 12.51], [-4.799, 7.638, 12.551], [-3.235, 11.915, 12.8], [2.073, 6.268, 13.339], [-2.509, 7.161, 13.305], [0.518, 8.864, 13.325], [-0.945, 4.517, 13.335], [-5.508, 5.378, 13.377], [0.577, 1.846, 13.379], [-3.974, 9.775, 13.428], [1.294, 7.559, 14.277], [-1.732, 5.825, 14.25], [-0.204, 3.189, 14.259], [-4.775, 4.051, 14.31], [2.805, 4.943, 14.367], [-3.233, 8.452, 14.345], [-6.258, 6.687, 14.378], [-2.5, 3.605, 14.989], [0.558, 5.375, 15.048], [-5.529, 8.885, 15.052], [-3.993, 6.245, 15.046], [-0.993, 1.034, 15.056], [-0.955, 8.005, 15.052], [-2.478, 10.631, 15.126], [2.833, 4.95, 16.901], [-0.203, 3.2, 16.879], [1.302, 7.561, 16.883], [-1.732, 5.812, 16.864], [-4.756, 4.064, 16.885], [-3.259, 8.434, 16.9], [-6.284, 6.698, 16.899], [-2.492, 10.638, 17.632], [-5.522, 8.883, 17.622], [-0.97, 1.005, 17.627], [0.548, 5.38, 17.612], [-2.485, 3.625, 17.594], [-0.973, 8.006, 17.597], [-4.009, 6.252, 17.616], [-3.253, 11.95, 18.662], [1.31, 4.068, 18.644], [-1.73, 2.315, 18.63], [-0.216, 6.693, 18.634], [-3.245, 4.938, 18.625], [-1.729, 9.324, 18.64], [-4.765, 7.57, 18.659], [-4.006, 9.764, 19.392], [0.556, 1.887, 19.373], [2.061, 6.248, 19.378], [-0.975, 4.498, 19.356], [0.546, 8.878, 19.357], [-2.478, 7.142, 19.356], [-5.54, 5.383, 19.371]]}}, {"contact_face": "(010)", "contact_strains_percent": [-3.3, -6.8], "area_angstrom2": 74.5, "formula": "B48Ga64O96Ta48", "electron_barrier_eV": -0.17, "hole_barrier_eV": 4.36, "interface_energy_J_per_m2": 1.16, "rough_electron_barriers_at_the_semiconductors_upper_and_lower_faces_from_the_field_in_its_middle_eV": [0.02, -0.36], "k_mesh": [4, 2, 1], "largest_force_eV_per_angstrom": 0.077, "relaxation_settled": true, "thickest_mixed_layer_angstrom": 0.0, "contact_atoms": 96, "contact_atoms_over_3.6_angstrom_from_the_semiconductors": 56, "structure_from_the_learned_potential": {"lattice_angstrom": [[-6.077, 0.0, 0.0], [0.0, -12.256, 0.0], [0.268, -3.07, 36.544]], "species": ["Ta", "Ta", "Ta", "Ta", "Ta", "Ta", "Ta", "Ta", "B", "B", "B", "B", "B", "B", "B", "B", "B", "B", "B", "B", "B", "B", "B", "B", "Ta", "Ta", "Ta", "Ta", "Ta", "Ta", "Ta", "Ta", "O", "O", "O", "O", "O", "O", "Ga", "Ga", "Ga", "Ga", "O", "O", "Ga", "Ga", "Ga", "Ga", "O", "O", "O", "O", "O", "O", "O", "O", "Ga", "Ga", "Ga", "Ga", "O", "O", "O", "O", "Ga", "Ga", "Ga", "Ga", "O", "O", "O", "O", "O", "O", "O", "O", "Ga", "Ga", "Ga", "Ga", "O", "O", "O", "O", "Ga", "Ga", "Ga", "Ga", "O", "O", "O", "O", "O", "O", "O", "O", "Ga", "Ga", "Ga", "Ga", "O", "O", "O", "O", "Ga", "Ga", "Ga", "Ga", "O", "O", "O", "O", "O", "O", "O", "O", "Ga", "Ga", "Ga", "Ga", "O", "O", "O", "O", "Ga", "Ga", "Ga", "Ga", "O", "O", "O", "O", "O", "O", "O", "O", "Ga", "Ga", "Ga", "Ga", "O", "O", "O", "O", "Ga", "Ga", "Ga", "Ga", "O", "O", "O", "O", "O", "O", "O", "O", "Ga", "Ga", "Ga", "Ga", "O", "O", "O", "O", "Ga", "Ga", "Ga", "Ga", "O", "O", "O", "O", "O", "O", "O", "O", "Ga", "Ga", "Ga", "Ga", "Ga", "Ga", "Ga", "Ga", "O", "O", "O", "O", "O", "O", "O", "O", "Ta", "Ta", "Ta", "Ta", "Ta", "Ta", "Ta", "Ta", "B", "B", "B", "B", "B", "B", "B", "B", "B", "B", "B", "B", "B", "B", "B", "B", "Ta", "Ta", "Ta", "Ta", "Ta", "Ta", "Ta", "Ta", "Ta", "Ta", "Ta", "Ta", "Ta", "Ta", "Ta", "Ta", "B", "B", "B", "B", "B", "B", "B", "B", "B", "B", "B", "B", "B", "B", "B", "B", "Ta", "Ta", "Ta", "Ta", "Ta", "Ta", "Ta", "Ta"], "cartesian_positions_angstrom": [[-2.539, -4.437, -15.133], [-5.577, -4.437, -15.133], [-2.535, -7.55, -15.093], [-5.573, -7.55, -15.093], [-2.56, -1.368, -15.068], [-5.598, -1.368, -15.068], [-5.598, -10.588, -15.057], [-2.56, -10.588, -15.057], [-1.007, -5.971, -14.337], [-4.045, -5.971, -14.337], [-1.03, -2.926, -14.278], [-4.069, -2.926, -14.278], [-4.063, -9.08, -14.198], [-1.025, -9.08, -14.198], [-4.094, -12.09, -14.18], [-1.055, -12.09, -14.18], [-2.514, -5.966, -13.426], [-5.552, -5.966, -13.426], [-5.587, -2.951, -13.351], [-2.549, -2.951, -13.351], [-5.624, -12.099, -13.303], [-2.586, -12.099, -13.303], [-5.579, -9.076, -13.291], [-2.541, -9.076, -13.291], [-0.966, -7.447, -12.449], [-4.004, -7.447, -12.449], [-1.062, -1.393, -12.419], [-4.1, -1.393, -12.419], [-1.026, -4.51, -12.413], [-4.065, -4.51, -12.413], [-4.11, -10.624, -12.235], [-1.072, -10.624, -12.235], [-0.819, -5.94, -10.95], [-3.857, -5.94, -10.95], [-1.174, -12.279, -10.793], [-4.212, -12.279, -10.793], [-5.667, -10.274, -10.61], [-2.629, -10.274, -10.61], [-5.441, -8.393, -10.492], [-2.403, -8.393, -10.492], [-3.053, -2.634, -10.296], [-6.092, -2.634, -10.296], [-1.61, -3.813, -9.984], [-4.648, -3.812, -9.984], [-5.818, -11.904, -9.559], [-2.78, -11.904, -9.558], [-1.659, -5.602, -9.321], [-4.697, -5.602, -9.321], [-4.896, -7.527, -8.872], [-1.859, -7.527, -8.871], [-2.938, -1.467, -8.803], [-5.977, -1.466, -8.803], [-1.406, -11.63, -8.206], [-4.445, -11.629, -8.206], [-0.13, -5.477, -8.101], [-3.168, -5.478, -8.101], [-1.461, -1.282, -7.429], [-4.499, -1.282, -7.429], [-0.053, -7.47, -7.392], [-3.092, -7.47, -7.391], [-0.029, -9.381, -7.274], [-3.067, -9.381, -7.274], [-4.567, -3.192, -7.154], [-1.53, -3.192, -7.154], [-1.543, -10.337, -6.841], [-4.581, -10.336, -6.841], [-3.053, -4.126, -6.765], [-0.015, -4.126, -6.765], [-4.589, -7.096, -6.292], [-2.999, -0.908, -6.277], [-1.55, -7.097, -6.292], [0.039, -0.907, -6.277], [-4.564, -10.748, -5.071], [-3.039, -4.667, -5.042], [-1.526, -10.748, -5.071], [-0.001, -4.667, -5.042], [-4.557, -7.505, -4.484], [-3.038, -1.377, -4.484], [-1.519, -7.505, -4.484], [0.0, -1.377, -4.484], [-4.557, -2.371, -4.196], [-3.038, -8.498, -4.196], [-1.519, -2.371, -4.196], [0.0, -8.498, -4.196], [-4.557, -4.28, -3.866], [-3.038, -10.408, -3.866], [-1.519, -4.28, -3.866], [0.0, -10.408, -3.866], [-4.557, -6.171, -3.178], [-3.038, -0.043, -3.178], [-1.519, -6.171, -3.178], [0.0, -0.043, -3.178], [-4.557, -10.242, -2.462], [-3.038, -4.115, -2.462], [-1.519, -10.242, -2.462], [0.0, -4.115, -2.462], [-4.557, -12.133, -1.775], [-3.038, -6.005, -1.775], [-1.519, -12.133, -1.775], [0.0, -6.005, -1.775], [-4.557, -1.787, -1.445], [-3.038, -7.915, -1.445], [-1.519, -1.787, -1.445], [0.0, -7.915, -1.445], [-4.557, -8.908, -1.156], [-3.038, -2.78, -1.156], [-1.519, -8.908, -1.156], [0.0, -2.78, -1.156], [-4.557, -5.652, -0.616], [-3.038, -11.78, -0.616], [-1.519, -5.652, -0.616], [0.0, -11.78, -0.616], [-4.557, -9.376, 0.616], [-3.038, -3.248, 0.616], [-1.519, -9.376, 0.616], [0.0, -3.248, 0.616], [-4.557, -6.119, 1.156], [-3.038, -12.247, 1.156], [-1.519, -6.119, 1.156], [0.0, -12.247, 1.156], [-4.557, -0.985, 1.445], [-3.038, -7.113, 1.445], [-1.519, -0.985, 1.445], [0.0, -7.113, 1.445], [-4.557, -2.894, 1.775], [-3.038, -9.022, 1.775], [-1.519, -2.894, 1.775], [0.0, -9.022, 1.775], [-4.557, -4.785, 2.462], [-3.038, -10.913, 2.462], [-1.519, -4.785, 2.462], [0.0, -10.913, 2.462], [-4.557, -8.857, 3.178], [-3.038, -2.729, 3.178], [-1.519, -8.857, 3.178], [0.0, -2.729, 3.178], [-4.557, -10.747, 3.866], [-3.038, -4.619, 3.866], [-1.519, -10.747, 3.866], [0.0, -4.619, 3.866], [-4.557, -0.401, 4.196], [-3.038, -6.529, 4.196], [-1.519, -0.401, 4.196], [0.0, -6.529, 4.196], [-4.557, -7.522, 4.484], [-3.038, -1.394, 4.484], [-1.519, -7.522, 4.484], [0.0, -1.394, 4.484], [-4.554, -4.262, 5.062], [-3.041, -10.39, 5.062], [-1.516, -4.262, 5.062], [-0.002, -10.391, 5.062], [-4.469, -7.961, 6.281], [-3.127, -1.833, 6.281], [-1.432, -7.96, 6.281], [-0.088, -1.833, 6.281], [-1.52, -4.732, 6.812], [-4.559, -4.732, 6.812], [-6.074, -10.86, 6.813], [-3.036, -10.86, 6.812], [-4.564, -11.805, 7.238], [-1.526, -11.805, 7.238], [-3.03, -5.677, 7.237], [0.008, -5.677, 7.237], [-4.685, -1.467, 7.404], [-1.647, -1.467, 7.404], [-5.95, -7.595, 7.404], [-2.912, -7.595, 7.404], [-5.823, -9.549, 8.153], [-2.786, -9.549, 8.153], [-1.772, -3.42, 8.152], [-4.81, -3.421, 8.152], [-3.371, -1.336, 8.825], [-0.333, -1.336, 8.825], [-4.226, -7.466, 8.825], [-1.187, -7.465, 8.825], [-3.442, -3.192, 9.478], [-0.404, -3.192, 9.478], [-1.117, -9.321, 9.478], [-4.156, -9.321, 9.478], [-3.907, -6.584, 10.465], [-3.699, -0.457, 10.465], [-0.661, -0.457, 10.465], [-0.869, -6.584, 10.465], [-3.67, -4.75, 10.569], [-0.631, -4.75, 10.569], [-0.886, -10.876, 10.571], [-3.924, -10.877, 10.571], [-2.453, -8.948, 10.776], [-5.492, -8.948, 10.776], [-5.143, -2.823, 10.775], [-2.105, -2.823, 10.775], [-5.263, -4.411, 12.213], [-2.224, -4.411, 12.213], [-2.337, -10.539, 12.212], [-5.375, -10.539, 12.213], [-2.326, -7.557, 12.389], [-5.364, -7.557, 12.389], [-2.237, -1.429, 12.387], [-5.275, -1.429, 12.387], [-0.76, -5.96, 13.259], [-3.798, -5.96, 13.259], [-3.804, -12.086, 13.258], [-0.766, -12.086, 13.258], [-0.805, -9.078, 13.296], [-3.843, -9.078, 13.296], [-3.758, -2.95, 13.295], [-0.72, -2.95, 13.295], [-5.318, -5.969, 14.181], [-2.28, -5.969, 14.181], [-2.285, -12.095, 14.18], [-5.323, -12.095, 14.18], [-2.31, -9.083, 14.201], [-5.349, -9.083, 14.201], [-5.292, -2.955, 14.201], [-2.254, -2.955, 14.201], [-0.775, -7.521, 15.011], [-3.814, -7.521, 15.011], [-3.788, -1.391, 15.007], [-0.75, -1.391, 15.007], [-0.748, -4.465, 15.026], [-3.786, -4.465, 15.026], [-3.816, -10.591, 15.028], [-0.778, -10.591, 15.028], [-5.32, -12.123, 16.924], [-5.324, -9.054, 16.927], [-5.319, -5.995, 16.924], [-5.315, -2.924, 16.918], [-2.282, -12.123, 16.924], [-2.286, -9.054, 16.927], [-2.281, -5.995, 16.924], [-2.277, -2.924, 16.918], [-0.76, -1.398, 17.745], [-0.763, -10.592, 17.744], [-0.763, -7.523, 17.756], [-0.76, -4.456, 17.734], [-3.799, -1.398, 17.745], [-3.801, -10.592, 17.744], [-3.801, -7.523, 17.756], [-3.798, -4.456, 17.734], [-5.319, -1.398, 18.714], [-5.318, -10.593, 18.722], [-5.319, -7.521, 18.735], [-5.319, -4.454, 18.706], [-2.281, -1.398, 18.714], [-2.28, -10.593, 18.722], [-2.28, -7.521, 18.735], [-2.281, -4.454, 18.706], [-0.761, -12.132, 19.543], [-0.759, -9.064, 19.545], [-0.762, -5.974, 19.541], [-0.764, -2.925, 19.54], [-3.799, -12.132, 19.543], [-3.797, -9.064, 19.545], [-3.8, -5.974, 19.541], [-3.802, -2.925, 19.54]]}, "structure_relaxed_in_r2scan": {"lattice_angstrom": [[-6.077, 0.0, 0.0], [0.0, -12.256, 0.0], [0.24, -3.062, 36.553]], "species": ["Ta", "Ta", "Ta", "Ta", "Ta", "Ta", "Ta", "Ta", "B", "B", "B", "B", "B", "B", "B", "B", "B", "B", "B", "B", "B", "B", "B", "B", "Ta", "Ta", "Ta", "Ta", "Ta", "Ta", "Ta", "Ta", "O", "O", "O", "O", "O", "O", "Ga", "Ga", "Ga", "Ga", "O", "O", "Ga", "Ga", "Ga", "Ga", "O", "O", "O", "O", "O", "O", "O", "O", "Ga", "Ga", "Ga", "Ga", "O", "O", "O", "O", "Ga", "Ga", "Ga", "Ga", "O", "O", "O", "O", "O", "O", "O", "O", "Ga", "Ga", "Ga", "Ga", "O", "O", "O", "O", "Ga", "Ga", "Ga", "Ga", "O", "O", "O", "O", "O", "O", "O", "O", "Ga", "Ga", "Ga", "Ga", "O", "O", "O", "O", "Ga", "Ga", "Ga", "Ga", "O", "O", "O", "O", "O", "O", "O", "O", "Ga", "Ga", "Ga", "Ga", "O", "O", "O", "O", "Ga", "Ga", "Ga", "Ga", "O", "O", "O", "O", "O", "O", "O", "O", "Ga", "Ga", "Ga", "Ga", "O", "O", "O", "O", "Ga", "Ga", "Ga", "Ga", "O", "O", "O", "O", "O", "O", "O", "O", "Ga", "Ga", "Ga", "Ga", "O", "O", "O", "O", "Ga", "Ga", "Ga", "Ga", "O", "O", "O", "O", "O", "O", "O", "O", "Ga", "Ga", "Ga", "Ga", "Ga", "Ga", "Ga", "Ga", "O", "O", "O", "O", "O", "O", "O", "O", "Ta", "Ta", "Ta", "Ta", "Ta", "Ta", "Ta", "Ta", "B", "B", "B", "B", "B", "B", "B", "B", "B", "B", "B", "B", "B", "B", "B", "B", "Ta", "Ta", "Ta", "Ta", "Ta", "Ta", "Ta", "Ta", "Ta", "Ta", "Ta", "Ta", "Ta", "Ta", "Ta", "Ta", "B", "B", "B", "B", "B", "B", "B", "B", "B", "B", "B", "B", "B", "B", "B", "B", "Ta", "Ta", "Ta", "Ta", "Ta", "Ta", "Ta", "Ta"], "cartesian_positions_angstrom": [[-2.51, -4.461, -15.118], [-5.548, -4.461, -15.118], [-2.501, -7.552, -15.089], [-5.539, -7.552, -15.089], [-2.533, -1.382, -15.079], [-5.571, -1.382, -15.079], [-5.572, -10.606, -15.083], [-2.533, -10.606, -15.083], [-0.973, -5.986, -14.305], [-4.011, -5.986, -14.305], [-1.007, -2.941, -14.278], [-4.045, -2.941, -14.278], [-4.033, -9.09, -14.211], [-0.995, -9.09, -14.211], [-4.069, -12.103, -14.151], [-1.03, -12.103, -14.151], [-2.476, -5.982, -13.397], [-5.515, -5.982, -13.397], [-5.57, -2.958, -13.347], [-2.531, -2.958, -13.347], [-5.597, -12.112, -13.289], [-2.558, -12.112, -13.289], [-5.546, -9.09, -13.296], [-2.508, -9.09, -13.296], [-0.924, -7.486, -12.433], [-3.962, -7.486, -12.433], [-1.039, -1.416, -12.406], [-4.077, -1.416, -12.406], [-1.0, -4.521, -12.364], [-4.038, -4.521, -12.364], [-4.078, -10.618, -12.234], [-1.04, -10.618, -12.234], [-0.682, -5.935, -10.884], [-3.72, -5.935, -10.884], [-1.155, -12.324, -10.764], [-4.193, -12.324, -10.764], [-5.645, -10.321, -10.591], [-2.607, -10.321, -10.591], [-5.403, -8.435, -10.5], [-2.365, -8.435, -10.501], [-2.987, -2.608, -10.315], [-6.025, -2.608, -10.315], [-1.574, -3.826, -10.06], [-4.612, -3.826, -10.06], [-5.767, -11.929, -9.578], [-2.729, -11.929, -9.578], [-1.717, -5.622, -9.37], [-4.755, -5.622, -9.37], [-4.867, -7.51, -8.8], [-1.828, -7.51, -8.8], [-2.917, -1.472, -8.757], [-5.955, -1.472, -8.757], [-1.417, -11.629, -8.164], [-4.455, -11.629, -8.164], [-0.16, -5.443, -8.111], [-3.199, -5.443, -8.111], [-1.445, -1.26, -7.423], [-4.484, -1.26, -7.423], [-0.122, -7.437, -7.414], [-3.16, -7.437, -7.415], [-0.056, -9.349, -7.192], [-3.094, -9.349, -7.192], [-4.564, -3.173, -7.099], [-1.525, -3.173, -7.099], [-1.57, -10.324, -6.841], [-4.608, -10.324, -6.841], [-3.049, -4.13, -6.78], [-0.01, -4.13, -6.78], [-4.633, -7.057, -6.259], [-2.992, -0.893, -6.246], [-1.596, -7.057, -6.259], [0.046, -0.893, -6.246], [-4.568, -10.737, -5.045], [-3.039, -4.638, -5.024], [-1.529, -10.737, -5.045], [-0.0, -4.638, -5.024], [-4.557, -7.505, -4.484], [-3.038, -1.377, -4.484], [-1.519, -7.505, -4.484], [0.0, -1.377, -4.484], [-4.557, -2.371, -4.196], [-3.038, -8.498, -4.196], [-1.519, -2.371, -4.196], [0.0, -8.498, -4.196], [-4.557, -4.28, -3.866], [-3.038, -10.408, -3.866], [-1.519, -4.28, -3.866], [0.0, -10.408, -3.866], [-4.557, -6.171, -3.178], [-3.038, -0.043, -3.178], [-1.519, -6.171, -3.178], [0.0, -0.043, -3.178], [-4.557, -10.242, -2.462], [-3.038, -4.115, -2.462], [-1.519, -10.242, -2.462], [0.0, -4.115, -2.462], [-4.557, -12.133, -1.775], [-3.038, -6.005, -1.775], [-1.519, -12.133, -1.775], [0.0, -6.005, -1.775], [-4.557, -1.787, -1.445], [-3.038, -7.915, -1.445], [-1.519, -1.787, -1.445], [0.0, -7.915, -1.445], [-4.557, -8.908, -1.156], [-3.038, -2.78, -1.156], [-1.519, -8.908, -1.156], [0.0, -2.78, -1.156], [-4.557, -5.652, -0.616], [-3.038, -11.78, -0.616], [-1.519, -5.652, -0.616], [0.0, -11.78, -0.616], [-4.557, -9.376, 0.616], [-3.038, -3.248, 0.616], [-1.519, -9.376, 0.616], [0.0, -3.248, 0.616], [-4.557, -6.119, 1.156], [-3.038, -12.247, 1.156], [-1.519, -6.119, 1.156], [0.0, -12.247, 1.156], [-4.557, -0.985, 1.445], [-3.038, -7.113, 1.445], [-1.519, -0.985, 1.445], [0.0, -7.113, 1.445], [-4.557, -2.894, 1.775], [-3.038, -9.022, 1.775], [-1.519, -2.894, 1.775], [0.0, -9.022, 1.775], [-4.557, -4.785, 2.462], [-3.038, -10.913, 2.462], [-1.519, -4.785, 2.462], [0.0, -10.913, 2.462], [-4.557, -8.857, 3.178], [-3.038, -2.729, 3.178], [-1.519, -8.857, 3.178], [0.0, -2.729, 3.178], [-4.557, -10.747, 3.866], [-3.038, -4.619, 3.866], [-1.519, -10.747, 3.866], [0.0, -4.619, 3.866], [-4.557, -0.401, 4.196], [-3.038, -6.529, 4.196], [-1.519, -0.401, 4.196], [0.0, -6.529, 4.196], [-4.557, -7.522, 4.484], [-3.038, -1.394, 4.484], [-1.519, -7.522, 4.484], [0.0, -1.394, 4.484], [-4.549, -4.28, 5.031], [-3.047, -10.408, 5.031], [-1.511, -4.281, 5.031], [-0.009, -10.408, 5.031], [-4.443, -7.988, 6.245], [-3.154, -1.86, 6.245], [-1.405, -7.988, 6.245], [-0.115, -1.86, 6.245], [-1.478, -4.734, 6.817], [-4.516, -4.734, 6.817], [-6.118, -10.861, 6.818], [-3.08, -10.861, 6.818], [-4.606, -11.838, 7.141], [-1.567, -11.839, 7.141], [-2.991, -5.711, 7.141], [0.048, -5.711, 7.141], [-4.727, -1.501, 7.406], [-1.689, -1.501, 7.406], [-5.908, -7.629, 7.406], [-2.87, -7.629, 7.406], [-5.837, -9.552, 8.11], [-2.799, -9.552, 8.11], [-1.76, -3.425, 8.109], [-4.798, -3.425, 8.11], [-3.384, -1.331, 8.786], [-0.345, -1.331, 8.786], [-4.215, -7.458, 8.786], [-1.177, -7.459, 8.786], [-3.571, -3.137, 9.544], [-0.533, -3.137, 9.544], [-0.989, -9.265, 9.544], [-4.027, -9.265, 9.544], [-3.9, -6.561, 10.478], [-3.7, -0.433, 10.48], [-0.661, -0.433, 10.48], [-0.861, -6.561, 10.478], [-3.691, -4.723, 10.575], [-0.653, -4.723, 10.575], [-0.868, -10.85, 10.573], [-3.907, -10.85, 10.573], [-2.425, -8.933, 10.75], [-5.463, -8.933, 10.75], [-5.172, -2.806, 10.749], [-2.134, -2.806, 10.749], [-5.272, -4.433, 12.204], [-2.234, -4.433, 12.204], [-2.325, -10.561, 12.203], [-5.363, -10.561, 12.203], [-2.32, -7.54, 12.387], [-5.358, -7.54, 12.387], [-2.24, -1.414, 12.385], [-5.278, -1.414, 12.385], [-0.763, -5.97, 13.27], [-3.801, -5.97, 13.27], [-3.797, -12.096, 13.27], [-0.759, -12.096, 13.27], [-0.796, -9.088, 13.274], [-3.834, -9.088, 13.274], [-3.764, -2.961, 13.274], [-0.726, -2.961, 13.274], [-5.318, -5.98, 14.197], [-2.28, -5.98, 14.197], [-2.28, -12.104, 14.193], [-5.318, -12.104, 14.193], [-2.304, -9.1, 14.156], [-5.342, -9.1, 14.156], [-5.294, -2.973, 14.162], [-2.256, -2.973, 14.162], [-0.773, -7.539, 15.023], [-3.811, -7.539, 15.023], [-3.788, -1.409, 15.015], [-0.75, -1.409, 15.015], [-0.75, -4.468, 15.051], [-3.788, -4.468, 15.051], [-3.811, -10.593, 15.051], [-0.772, -10.593, 15.051], [-5.318, -12.126, 16.931], [-5.321, -9.063, 16.943], [-5.317, -5.997, 16.928], [-5.315, -2.931, 16.926], [-2.28, -12.126, 16.931], [-2.282, -9.063, 16.943], [-2.279, -5.997, 16.928], [-2.277, -2.931, 16.926], [-0.76, -1.402, 17.752], [-0.761, -10.6, 17.763], [-0.762, -7.527, 17.765], [-0.761, -4.466, 17.753], [-3.798, -1.402, 17.752], [-3.799, -10.6, 17.763], [-3.8, -7.527, 17.765], [-3.799, -4.466, 17.753], [-5.317, -1.403, 18.722], [-5.316, -10.602, 18.736], [-5.318, -7.526, 18.738], [-5.32, -4.463, 18.728], [-2.279, -1.403, 18.722], [-2.278, -10.602, 18.736], [-2.28, -7.526, 18.738], [-2.282, -4.463, 18.728], [-0.759, -12.138, 19.562], [-0.755, -9.066, 19.562], [-0.764, -5.984, 19.558], [-0.765, -2.931, 19.545], [-3.797, -12.138, 19.562], [-3.794, -9.066, 19.562], [-3.803, -5.984, 19.558], [-3.803, -2.931, 19.545]]}}, {"contact_face": "(010)", "contact_strains_percent": [-3.6, -6.5], "area_angstrom2": 74.5, "formula": "B48Ga64O96Ta48", "electron_barrier_eV": 0.02, "hole_barrier_eV": 4.17, "interface_energy_J_per_m2": 1.48, "k_mesh": [4, 2, 1], "largest_force_eV_per_angstrom": 0.078, "relaxation_settled": true, "thickest_mixed_layer_angstrom": 0.0, "contact_atoms": 96, "contact_atoms_over_3.6_angstrom_from_the_semiconductors": 60, "structure_from_the_learned_potential": {"lattice_angstrom": [[-1.519, 6.128, 0.0], [-12.153, 0.0, 0.0], [-4.431, -1.039, 36.88]], "species": ["Ta", "Ta", "Ta", "Ta", "Ta", "Ta", "Ta", "Ta", "B", "B", "B", "B", "B", "B", "B", "B", "B", "B", "B", "B", "B", "B", "B", "B", "Ta", "Ta", "Ta", "Ta", "Ta", "Ta", "Ta", "Ta", "O", "O", "O", "O", "Ga", "Ga", "O", "Ga", "Ga", "O", "O", "O", "Ga", "Ga", "Ga", "Ga", "O", "O", "O", "O", "O", "O", "O", "O", "Ga", "Ga", "Ga", "Ga", "O", "O", "O", "O", "Ga", "Ga", "Ga", "Ga", "O", "O", "O", "O", "O", "O", "O", "O", "Ga", "Ga", "Ga", "Ga", "O", "O", "O", "O", "Ga", "Ga", "Ga", "Ga", "O", "O", "O", "O", "O", "O", "O", "O", "Ga", "Ga", "Ga", "Ga", "O", "O", "O", "O", "Ga", "Ga", "Ga", "Ga", "O", "O", "O", "O", "O", "O", "O", "O", "Ga", "Ga", "Ga", "Ga", "O", "O", "O", "O", "Ga", "Ga", "Ga", "Ga", "O", "O", "O", "O", "O", "O", "O", "O", "Ga", "Ga", "Ga", "Ga", "O", "O", "O", "O", "Ga", "Ga", "Ga", "Ga", "O", "O", "O", "O", "O", "O", "O", "O", "Ga", "Ga", "Ga", "Ga", "O", "O", "O", "O", "Ga", "Ga", "Ga", "Ga", "O", "O", "O", "O", "O", "O", "O", "O", "Ga", "Ga", "Ga", "Ga", "O", "O", "O", "Ga", "Ga", "O", "Ga", "Ga", "O", "O", "O", "O", "Ta", "Ta", "Ta", "Ta", "Ta", "Ta", "Ta", "Ta", "B", "B", "B", "B", "B", "B", "B", "B", "B", "B", "B", "B", "B", "B", "B", "B", "Ta", "Ta", "Ta", "Ta", "Ta", "Ta", "Ta", "Ta", "Ta", "Ta", "Ta", "Ta", "Ta", "Ta", "Ta", "Ta", "B", "B", "B", "B", "B", "B", "B", "B", "B", "B", "B", "B", "B", "B", "B", "B", "Ta", "Ta", "Ta", "Ta", "Ta", "Ta", "Ta", "Ta"], "cartesian_positions_angstrom": [[-10.176, 3.148, -15.214], [-9.421, 0.096, -15.213], [-6.517, 0.891, -15.177], [-7.27, 3.928, -15.169], [-1.674, 5.421, -15.155], [-0.913, 2.365, -15.149], [-3.714, 1.629, -15.093], [-4.468, 4.66, -15.086], [-9.127, 5.083, -14.414], [-11.991, 4.293, -14.381], [-8.353, 2.01, -14.366], [-11.222, 1.229, -14.345], [-6.272, 5.848, -14.269], [-1.905, 0.449, -14.234], [-2.68, 3.494, -14.177], [-5.505, 2.781, -14.173], [-10.563, 4.708, -13.483], [-7.73, 5.467, -13.44], [-1.236, 3.899, -13.416], [-9.789, 1.62, -13.431], [-3.329, 0.084, -13.368], [-0.46, 0.846, -13.393], [-6.944, 2.384, -13.372], [-4.09, 3.114, -13.271], [-8.787, 3.549, -12.608], [-7.966, 0.462, -12.541], [-11.591, 2.804, -12.537], [-12.332, 5.828, -12.501], [-5.951, 4.408, -12.414], [-5.146, 1.177, -12.403], [-3.025, 5.051, -12.4], [-2.269, 1.893, -12.368], [-1.622, 0.344, -10.825], [-6.176, 6.061, -10.813], [-7.701, 0.189, -10.647], [-10.675, 0.164, -10.612], [-1.526, 3.69, -10.353], [-4.468, 3.526, -10.335], [-12.1, 2.493, -10.262], [-7.485, 3.329, -10.248], [-10.338, 3.458, -10.222], [-3.013, 2.289, -10.18], [-5.891, 2.16, -10.186], [-8.988, 2.341, -9.573], [-3.081, 0.44, -9.506], [-12.202, 0.612, -9.498], [-6.095, 0.363, -9.44], [-9.138, 0.477, -9.356], [-1.532, 4.752, -8.849], [-4.524, 4.692, -8.842], [-7.552, 4.632, -8.827], [-10.616, 4.694, -8.827], [-1.519, 0.675, -8.185], [-4.532, 0.606, -8.167], [-10.682, 0.651, -8.091], [-7.547, 0.574, -8.062], [-3.041, 4.841, -7.442], [-12.168, 4.851, -7.427], [-6.067, 4.806, -7.425], [-9.102, 4.815, -7.382], [-12.157, 2.928, -7.233], [-6.07, 2.889, -7.227], [-3.047, 2.916, -7.23], [-9.108, 2.944, -7.011], [-4.55, 1.937, -6.819], [-1.524, 1.979, -6.814], [-7.587, 1.943, -6.781], [-10.644, 1.981, -6.77], [-1.537, 5.179, -6.284], [-10.651, 5.202, -6.275], [-7.564, 5.196, -6.271], [-4.552, 5.194, -6.286], [-10.648, 1.471, -5.031], [-7.587, 1.464, -5.03], [-4.553, 1.49, -5.058], [-1.52, 1.497, -5.062], [-1.519, 4.751, -4.484], [-10.634, 4.751, -4.484], [-7.596, 4.751, -4.484], [-4.557, 4.751, -4.484], [-12.153, 3.757, -4.196], [-9.115, 3.757, -4.196], [-6.076, 3.757, -4.196], [-3.038, 3.757, -4.196], [-12.153, 1.848, -3.866], [-9.115, 1.848, -3.866], [-6.076, 1.848, -3.866], [-3.038, 1.848, -3.866], [-1.519, 6.085, -3.178], [-10.634, 6.085, -3.178], [-7.596, 6.085, -3.178], [-4.557, 6.085, -3.178], [-10.634, 2.013, -2.462], [-7.596, 2.013, -2.462], [-4.557, 2.013, -2.462], [-1.519, 2.013, -2.462], [-10.634, 0.123, -1.775], [-7.596, 0.123, -1.775], [-4.557, 0.123, -1.775], [-1.519, 0.123, -1.775], [-12.153, 4.341, -1.445], [-9.115, 4.341, -1.445], [-6.076, 4.341, -1.445], [-3.038, 4.341, -1.445], [-10.634, 3.348, -1.156], [-7.596, 3.348, -1.156], [-4.557, 3.348, -1.156], [-1.519, 3.348, -1.156], [-12.153, 0.476, -0.616], [-9.115, 0.476, -0.616], [-6.076, 0.476, -0.616], [-3.038, 0.476, -0.616], [-10.634, 2.88, 0.616], [-7.596, 2.88, 0.616], [-4.557, 2.88, 0.616], [-1.519, 2.88, 0.616], [-12.153, 0.008, 1.156], [-9.115, 0.008, 1.156], [-6.076, 0.008, 1.156], [-3.038, 0.008, 1.156], [-12.153, 5.143, 1.445], [-9.115, 5.143, 1.445], [-6.076, 5.143, 1.445], [-3.038, 5.143, 1.445], [-12.153, 3.233, 1.775], [-9.115, 3.233, 1.775], [-6.076, 3.233, 1.775], [-3.038, 3.233, 1.775], [-12.153, 1.343, 2.462], [-9.115, 1.343, 2.462], [-6.076, 1.343, 2.462], [-3.038, 1.343, 2.462], [-10.634, 3.399, 3.178], [-7.596, 3.399, 3.178], [-4.557, 3.399, 3.178], [-1.519, 3.399, 3.178], [-10.634, 1.509, 3.866], [-7.596, 1.509, 3.866], [-4.557, 1.509, 3.866], [-1.519, 1.509, 3.866], [-12.153, 5.727, 4.196], [-9.115, 5.727, 4.196], [-6.076, 5.727, 4.196], [-3.038, 5.727, 4.196], [-10.634, 4.734, 4.484], [-7.596, 4.734, 4.484], [-4.557, 4.734, 4.484], [-1.519, 4.734, 4.484], [-12.162, 1.892, 5.031], [-9.101, 1.885, 5.032], [-6.076, 1.859, 5.063], [-3.043, 1.866, 5.058], [-10.617, 4.283, 6.276], [-7.578, 4.306, 6.285], [-4.564, 4.291, 6.287], [-1.551, 4.289, 6.271], [-9.104, 1.375, 6.77], [-12.161, 1.414, 6.781], [-6.07, 1.375, 6.813], [-3.045, 1.419, 6.819], [-10.641, 0.414, 7.012], [-4.548, 0.44, 7.231], [-1.526, 0.467, 7.225], [-7.592, 0.428, 7.234], [-12.167, 4.671, 7.381], [-3.049, 4.678, 7.424], [-9.101, 4.634, 7.427], [-6.074, 4.643, 7.443], [-12.202, 2.783, 8.063], [-9.067, 2.706, 8.089], [-3.063, 2.752, 8.165], [-6.076, 2.679, 8.184], [-10.653, 4.792, 8.825], [-1.567, 4.856, 8.826], [-4.592, 4.789, 8.843], [-7.582, 4.73, 8.851], [-10.611, 2.88, 9.354], [-1.502, 2.998, 9.44], [-7.548, 2.741, 9.495], [-4.514, 2.91, 9.503], [-10.756, 1.015, 9.575], [-1.702, 1.2, 10.18], [-4.576, 1.061, 10.176], [-10.924, 6.025, 10.223], [-1.63, 6.16, 10.244], [-7.649, 0.859, 10.261], [-4.639, 5.953, 10.334], [-7.586, 5.79, 10.355], [-9.073, 3.198, 10.606], [-12.046, 3.174, 10.645], [-2.935, 3.419, 10.816], [-5.969, 3.002, 10.826], [-5.321, 1.453, 12.369], [-6.084, 4.421, 12.398], [-2.443, 2.167, 12.401], [-3.162, 5.065, 12.413], [-8.931, 3.642, 12.503], [-8.156, 0.547, 12.536], [-11.777, 2.881, 12.54], [-12.48, 5.925, 12.604], [-3.503, 0.228, 13.272], [-0.651, 0.958, 13.37], [-4.265, 3.262, 13.37], [-7.132, 2.499, 13.394], [-9.957, 1.723, 13.428], [-7.876, 5.573, 13.408], [-1.383, 4.006, 13.436], [-10.703, 4.765, 13.475], [-6.433, 5.977, 14.178], [-2.088, 0.564, 14.178], [-5.688, 2.896, 14.238], [-2.839, 3.626, 14.272], [-8.525, 2.115, 14.347], [-11.393, 1.334, 14.366], [-9.276, 5.181, 14.374], [-12.138, 4.391, 14.408], [-4.645, 4.814, 15.085], [-3.879, 1.719, 15.09], [-6.682, 0.98, 15.145], [-7.441, 4.055, 15.15], [-1.842, 5.546, 15.168], [-1.076, 2.458, 15.174], [-10.327, 3.251, 15.209], [-9.571, 0.197, 15.21], [-11.401, 1.337, 17.11], [-12.16, 4.403, 17.104], [-2.861, 3.636, 17.148], [-2.1, 0.57, 17.168], [-5.654, 2.888, 17.128], [-6.412, 5.952, 17.142], [-8.504, 2.118, 17.085], [-9.263, 5.183, 17.084], [-10.333, 3.264, 17.905], [-9.572, 0.192, 17.908], [-1.796, 5.552, 17.982], [-1.038, 2.494, 17.977], [-4.636, 4.789, 18.039], [-3.878, 1.73, 18.037], [-7.473, 4.03, 17.945], [-6.713, 0.963, 17.946], [-11.748, 2.883, 18.895], [-12.506, 5.941, 18.9], [-3.211, 5.172, 18.972], [-2.453, 2.115, 18.969], [-6.071, 4.405, 18.93], [-5.312, 1.344, 18.929], [-8.907, 3.646, 18.837], [-8.146, 0.577, 18.84], [-9.924, 1.74, 19.706], [-10.682, 4.801, 19.726], [-1.383, 4.033, 19.772], [-0.624, 0.972, 19.765], [-4.281, 3.253, 19.791], [-3.522, 0.19, 19.789], [-7.132, 2.485, 19.732], [-7.89, 5.549, 19.745]]}, "structure_relaxed_in_r2scan": {"lattice_angstrom": [[-1.519, 6.128, 0.0], [-12.153, 0.0, 0.0], [-4.384, -0.967, 36.801]], "species": ["Ta", "Ta", "Ta", "Ta", "Ta", "Ta", "Ta", "Ta", "B", "B", "B", "B", "B", "B", "B", "B", "B", "B", "B", "B", "B", "B", "B", "B", "Ta", "Ta", "Ta", "Ta", "Ta", "Ta", "Ta", "Ta", "O", "O", "O", "O", "Ga", "Ga", "O", "Ga", "Ga", "O", "O", "O", "Ga", "Ga", "Ga", "Ga", "O", "O", "O", "O", "O", "O", "O", "O", "Ga", "Ga", "Ga", "Ga", "O", "O", "O", "O", "Ga", "Ga", "Ga", "Ga", "O", "O", "O", "O", "O", "O", "O", "O", "Ga", "Ga", "Ga", "Ga", "O", "O", "O", "O", "Ga", "Ga", "Ga", "Ga", "O", "O", "O", "O", "O", "O", "O", "O", "Ga", "Ga", "Ga", "Ga", "O", "O", "O", "O", "Ga", "Ga", "Ga", "Ga", "O", "O", "O", "O", "O", "O", "O", "O", "Ga", "Ga", "Ga", "Ga", "O", "O", "O", "O", "Ga", "Ga", "Ga", "Ga", "O", "O", "O", "O", "O", "O", "O", "O", "Ga", "Ga", "Ga", "Ga", "O", "O", "O", "O", "Ga", "Ga", "Ga", "Ga", "O", "O", "O", "O", "O", "O", "O", "O", "Ga", "Ga", "Ga", "Ga", "O", "O", "O", "O", "Ga", "Ga", "Ga", "Ga", "O", "O", "O", "O", "O", "O", "O", "O", "Ga", "Ga", "Ga", "Ga", "O", "O", "O", "Ga", "Ga", "O", "Ga", "Ga", "O", "O", "O", "O", "Ta", "Ta", "Ta", "Ta", "Ta", "Ta", "Ta", "Ta", "B", "B", "B", "B", "B", "B", "B", "B", "B", "B", "B", "B", "B", "B", "B", "B", "Ta", "Ta", "Ta", "Ta", "Ta", "Ta", "Ta", "Ta", "Ta", "Ta", "Ta", "Ta", "Ta", "Ta", "Ta", "Ta", "B", "B", "B", "B", "B", "B", "B", "B", "B", "B", "B", "B", "B", "B", "B", "B", "Ta", "Ta", "Ta", "Ta", "Ta", "Ta", "Ta", "Ta"], "cartesian_positions_angstrom": [[-10.217, 3.108, -15.202], [-9.453, 0.068, -15.185], [-6.576, 0.831, -15.166], [-7.332, 3.896, -15.176], [-1.66, 5.395, -15.161], [-0.905, 2.324, -15.169], [-3.737, 1.576, -15.122], [-4.485, 4.639, -15.127], [-9.164, 5.039, -14.391], [-12.013, 4.253, -14.384], [-8.398, 1.986, -14.352], [-11.242, 1.202, -14.306], [-6.3, 5.799, -14.307], [-1.922, 0.418, -14.29], [-2.7, 3.461, -14.318], [-5.539, 2.738, -14.308], [-10.598, 4.667, -13.477], [-7.748, 5.434, -13.434], [-1.271, 3.852, -13.462], [-9.816, 1.588, -13.403], [-3.346, 0.043, -13.392], [-0.491, 0.81, -13.392], [-6.965, 2.357, -13.399], [-4.117, 3.093, -13.36], [-8.81, 3.53, -12.605], [-7.98, 0.437, -12.541], [-11.674, 2.787, -12.48], [-12.362, 5.756, -12.453], [-5.96, 4.329, -12.449], [-5.163, 1.152, -12.422], [-3.003, 4.994, -12.426], [-2.306, 1.872, -12.393], [-1.627, 0.274, -10.818], [-6.186, 6.084, -10.814], [-7.692, 0.163, -10.627], [-10.66, 0.203, -10.597], [-1.488, 3.716, -10.412], [-4.472, 3.504, -10.358], [-12.1, 2.462, -10.185], [-7.46, 3.327, -10.224], [-10.375, 3.485, -10.22], [-3.015, 2.245, -10.224], [-5.91, 2.163, -10.071], [-8.985, 2.359, -9.589], [-3.09, 0.423, -9.529], [-12.22, 0.596, -9.507], [-6.097, 0.359, -9.447], [-9.14, 0.499, -9.362], [-1.528, 4.756, -8.829], [-4.524, 4.69, -8.817], [-7.558, 4.647, -8.781], [-10.627, 4.709, -8.786], [-1.522, 0.68, -8.169], [-4.527, 0.607, -8.144], [-10.673, 0.663, -8.07], [-7.557, 0.594, -8.046], [-3.036, 4.855, -7.461], [-12.172, 4.869, -7.437], [-6.057, 4.828, -7.427], [-9.104, 4.836, -7.386], [-12.16, 2.951, -7.166], [-6.068, 2.915, -7.151], [-3.047, 2.931, -7.187], [-9.11, 2.961, -6.984], [-4.549, 1.941, -6.826], [-1.525, 1.98, -6.82], [-7.59, 1.959, -6.782], [-10.644, 1.991, -6.772], [-1.538, 5.189, -6.267], [-10.65, 5.212, -6.253], [-7.564, 5.21, -6.249], [-4.543, 5.202, -6.266], [-10.644, 1.492, -5.013], [-7.59, 1.487, -5.014], [-4.552, 1.508, -5.04], [-1.52, 1.515, -5.044], [-1.519, 4.751, -4.484], [-10.634, 4.751, -4.484], [-7.596, 4.751, -4.484], [-4.557, 4.751, -4.484], [-12.153, 3.757, -4.196], [-9.115, 3.757, -4.196], [-6.076, 3.757, -4.196], [-3.038, 3.757, -4.196], [-12.153, 1.848, -3.866], [-9.115, 1.848, -3.866], [-6.076, 1.848, -3.866], [-3.038, 1.848, -3.866], [-1.519, 6.085, -3.178], [-10.634, 6.085, -3.178], [-7.596, 6.085, -3.178], [-4.557, 6.085, -3.178], [-10.634, 2.013, -2.462], [-7.596, 2.013, -2.462], [-4.557, 2.013, -2.462], [-1.519, 2.013, -2.462], [-10.634, 0.123, -1.775], [-7.596, 0.123, -1.775], [-4.557, 0.123, -1.775], [-1.519, 0.123, -1.775], [-12.153, 4.341, -1.445], [-9.115, 4.341, -1.445], [-6.076, 4.341, -1.445], [-3.038, 4.341, -1.445], [-10.634, 3.348, -1.156], [-7.596, 3.348, -1.156], [-4.557, 3.348, -1.156], [-1.519, 3.348, -1.156], [-12.153, 0.476, -0.616], [-9.115, 0.476, -0.616], [-6.076, 0.476, -0.616], [-3.038, 0.476, -0.616], [-10.634, 2.88, 0.616], [-7.596, 2.88, 0.616], [-4.557, 2.88, 0.616], [-1.519, 2.88, 0.616], [-12.153, 0.008, 1.156], [-9.115, 0.008, 1.156], [-6.076, 0.008, 1.156], [-3.038, 0.008, 1.156], [-12.153, 5.143, 1.445], [-9.115, 5.143, 1.445], [-6.076, 5.143, 1.445], [-3.038, 5.143, 1.445], [-12.153, 3.233, 1.775], [-9.115, 3.233, 1.775], [-6.076, 3.233, 1.775], [-3.038, 3.233, 1.775], [-12.153, 1.343, 2.462], [-9.115, 1.343, 2.462], [-6.076, 1.343, 2.462], [-3.038, 1.343, 2.462], [-10.634, 3.399, 3.178], [-7.596, 3.399, 3.178], [-4.557, 3.399, 3.178], [-1.519, 3.399, 3.178], [-10.634, 1.509, 3.866], [-7.596, 1.509, 3.866], [-4.557, 1.509, 3.866], [-1.519, 1.509, 3.866], [-12.153, 5.727, 4.196], [-9.115, 5.727, 4.196], [-6.076, 5.727, 4.196], [-3.038, 5.727, 4.196], [-10.634, 4.734, 4.484], [-7.596, 4.734, 4.484], [-4.557, 4.734, 4.484], [-1.519, 4.734, 4.484], [-12.159, 1.87, 5.014], [-9.104, 1.864, 5.014], [-6.076, 1.841, 5.044], [-3.043, 1.848, 5.041], [-10.618, 4.273, 6.253], [-7.577, 4.296, 6.266], [-4.572, 4.283, 6.265], [-1.551, 4.275, 6.249], [-9.106, 1.366, 6.773], [-12.159, 1.398, 6.783], [-6.072, 1.376, 6.82], [-3.047, 1.416, 6.826], [-10.639, 0.395, 6.983], [-4.55, 0.426, 7.187], [-1.528, 0.442, 7.151], [-7.59, 0.405, 7.164], [-12.165, 4.648, 7.386], [-3.059, 4.656, 7.428], [-9.097, 4.615, 7.438], [-6.079, 4.628, 7.462], [-12.193, 2.763, 8.046], [-9.076, 2.694, 8.07], [-3.07, 2.75, 8.145], [-6.075, 2.676, 8.17], [-10.643, 4.774, 8.787], [-1.559, 4.836, 8.782], [-4.592, 4.793, 8.818], [-7.588, 4.728, 8.831], [-10.61, 2.857, 9.362], [-1.499, 2.996, 9.449], [-7.53, 2.759, 9.508], [-4.507, 2.931, 9.531], [-10.765, 0.996, 9.59], [-1.687, 1.192, 10.072], [-4.582, 1.108, 10.227], [-10.896, 5.998, 10.221], [-1.656, 6.156, 10.226], [-7.653, 0.894, 10.184], [-4.643, 5.978, 10.36], [-7.63, 5.768, 10.414], [-9.091, 3.151, 10.599], [-12.058, 3.193, 10.629], [-2.931, 3.397, 10.817], [-5.972, 3.08, 10.818], [-5.292, 1.476, 12.398], [-6.114, 4.483, 12.428], [-2.434, 2.198, 12.422], [-3.157, 5.149, 12.45], [-8.908, 3.721, 12.454], [-8.076, 0.562, 12.482], [-11.772, 2.912, 12.542], [-12.461, 5.947, 12.606], [-3.482, 0.256, 13.362], [-0.634, 0.992, 13.401], [-4.252, 3.306, 13.393], [-7.107, 2.539, 13.394], [-9.936, 1.761, 13.404], [-7.846, 5.625, 13.465], [-1.369, 4.043, 13.436], [-10.672, 4.81, 13.478], [-6.418, 6.015, 14.321], [-2.059, 0.611, 14.31], [-5.676, 2.931, 14.292], [-2.818, 3.678, 14.309], [-8.51, 2.147, 14.307], [-11.353, 1.363, 14.354], [-9.258, 5.224, 14.386], [-12.106, 4.438, 14.392], [-4.632, 4.838, 15.129], [-3.861, 1.772, 15.125], [-6.693, 1.025, 15.171], [-7.458, 4.081, 15.163], [-1.786, 5.58, 15.178], [-1.022, 2.518, 15.168], [-10.298, 3.281, 15.186], [-9.535, 0.241, 15.203], [-11.358, 1.377, 17.097], [-12.114, 4.443, 17.095], [-2.819, 3.678, 17.093], [-2.061, 0.614, 17.089], [-5.658, 2.915, 17.087], [-6.417, 5.98, 17.088], [-8.5, 2.149, 17.098], [-9.258, 5.215, 17.097], [-10.308, 3.296, 17.922], [-9.55, 0.232, 17.922], [-1.769, 5.594, 17.918], [-1.009, 2.532, 17.921], [-4.618, 4.829, 17.924], [-3.858, 1.765, 17.924], [-7.46, 4.063, 17.926], [-6.701, 0.997, 17.925], [-11.733, 2.916, 18.886], [-12.492, 5.978, 18.882], [-3.193, 5.214, 18.882], [-2.432, 2.15, 18.881], [-6.041, 4.447, 18.877], [-5.281, 1.385, 18.878], [-8.884, 3.681, 18.879], [-8.124, 0.617, 18.878], [-9.921, 1.768, 19.715], [-10.682, 4.832, 19.711], [-1.387, 4.066, 19.708], [-0.624, 1.004, 19.706], [-4.243, 3.295, 19.707], [-3.483, 0.233, 19.705], [-7.085, 2.53, 19.715], [-7.844, 5.594, 19.717]]}}], "notes_on_the_results": {"notes": ["at electron barriers under 0.31 eV the Fermi level is inside r²SCAN's own conduction band, whose electrons may hold the barrier up", "the search could add or remove atoms at the chemical potentials given, as if from a reservoir, and the interface energy includes what that gained; had the two crystals been their only source, with pure elements left over, the same cells would give 2.32 J/m², or less if those elements reacted in turn", "the valence edge is the highest level on the k-mesh, without spin–orbit coupling, so the gap and the hole barrier may be a little over this method's converged values"]}, "run_times": ["structure search with the learned potential PET-MAD, 3 runs (244 to 256 atoms): 1,790 to 1,836 s each on 16 vCPUs (AMD EPYC).", "r²SCAN relaxation, 3 runs (244 to 256 atoms): 509 to 955 s each on 16 vCPUs (Intel Xeon).", "r²SCAN single point (244 atoms): 641 s on 60 vCPUs (Intel Xeon).", "r²SCAN single point, 2 runs (256 atoms): 209 to 242 s each on 16 vCPUs (AMD EPYC)."]}